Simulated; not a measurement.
{"material": "amorphous SiO₂/largely crystalline HfO₂ with an oxide layer of 75% Ta and 25% Y", "family": "dipole layers between amorphous silica and largely crystalline hafnia", "design": {"dopant": "Ta", "codopant": "Y", "share": 25}, "added_cations_1e14_per_cm2": {"Ta": 5.44, "Y": 1.81}, "method": "Learned potentials made this structure. NEP89 quenched the two films, and PET-MAD relaxed them, and then, with every mass set to 25 u, melted the middle of the stack at 5000 K, held it at 3200 K for 4.5 ps, cooled it to 1400 K in 9 ps and then to 100 K, and relaxed it. r²SCAN at 500 eV (PAW, Γ point, dipole correction) then relaxed it for up to 12 steps, towards 0.12 eV/Å. Atoms tagged 0 stayed where the potentials put them, and those tagged 2 moved as one body. The undoped stacks' and crystalline oxides' values were calculated beforehand in the DFT code, with the same PAW files. A threshold shift is the vacuum step of a blank, which is the same stack with a layer of HfO₂, less this stack's.", "check_against_measurements": "This method missed its check: for six elements, differences between mean shifts were 0.32 V off, where 0.25 was allowed and predicting no change gives 0.44. That supports a large change's direction, and not its size. The other quantities are unchecked. Measured with Y alone, in other stacks: −0.14 V for 0.1 nm of its oxide, and −0.22 V for 0.7 nm (Zheng et al., IEEE Transactions on Electron Devices, 2022).", "limits": "There is no silicon channel, gate metal or fixed charge, and the layer was put at the interface by hand. The potentials have no explicit long-range electrostatics. PET-MAD's energies favour large dipoles more than r²SCAN's do, so it probably exaggerates differences between layers. The slab's free faces can set its gap. The melt's height is fixed by an assumed volume for each oxide, which the added thickness mostly repeats.", "note": "This is one small glass. Its step scatters from glass to glass by 0.6 to 1.2 V, depending on the layer, so only the mean of many is a prediction. A state's shares are as the DFT code divides it among the atoms, and another division would give other shares.", "zero_of_the_shifts": "The blank only adds HfO₂ to HfO₂, which should shift nothing, yet its vacuum step lies 0.26 ± 0.05 V from that of the stack with no layer, for an unknown cause. So the zero of these shifts is unsure by about that much, and those from the blank were mostly more negative than the measured ones. This layer's mean shift is negative from the blank and positive from the stack with no layer, so the calculation doesn't show which way it moves a threshold.", "threshold_shift_of_all_cells_V": {"mean": -0.207, "standard_error": 0.069, "cells": 126, "mean_from_the_stack_with_no_layer": 0.056}, "r2SCAN": {"vacuum_step_hafnia_less_silica_eV": -1.032, "slab_gap_eV": 3.696, "highest_filled_state_shares": {"O": 0.94, "Si": 0.0, "Hf": 0.03, "Y": 0.02, "Ta": 0.0}, "lowest_empty_state_shares": {"O": 0.36, "Si": 0.01, "Hf": 0.05, "Y": 0.02, "Ta": 0.56}, "threshold_shift_V": -0.809, "largest_force_left_eV_per_angstrom": 0.107, "dopants": {"Ta": {"effective_coordination_number": 4.69, "oxygen_bond_angstrom": 1.922, "share_of_its_oxygens_on_Si": 0.32, "share_of_its_oxygens_on_Hf": 0.4}, "Y": {"effective_coordination_number": 5.9, "oxygen_bond_angstrom": 2.26, "share_of_its_oxygens_on_Si": 0.15, "share_of_its_oxygens_on_Hf": 0.69}}, "Si_O_Si_bridges": 44, "oxygens_on_one_Si": 8, "O_O_bonds": 0}, "structure_from_the_learned_potentials": {"cell_angstrom": [10.5, 10.5, 30.0], "elements": "O Si O Si O O Si Si O Si O Si O O O O Si O O O O Si Si O O O Si O O O O O Si O O O O Si O O O O Si O O Si Si Si O O O Si O O Si O O O O O O Si Si O O O O O Si Si Si Si O Hf O O Hf O O O Hf Hf O O O Hf O Hf O Hf O O Hf O O O O Hf O O O O O Hf Hf O O Hf Hf O O Hf Hf O Hf O O Hf O O O O O O O O Hf O Hf O Hf O O O O O O Hf O O O Hf Hf Hf O O Y O O O Ta O O Ta O O O O Ta O Ta O Y O O Ta O O O Ta", "tags": "00111000011111000101011110011001010101110110101111110011011000000000001111222222211212111121222212111111212122222222212111122221112212121111211111111111111111111111111111", "positions_angstrom": [[10.264, 2.8, 5.535], [2.263, 7.018, 7.08], [5.098, 4.268, 13.464], [8.059, 1.554, 13.903], [3.708, 7.432, 11.089], [3.798, 2.827, 8.324], [10.419, 5.594, 7.575], [8.931, 3.667, 6.044], [3.517, 6.931, 6.076], [3.788, 7.955, 12.652], [5.6, 2.064, 9.995], [3.955, 2.261, 9.809], [8.297, 4.176, 11.612], [5.155, 8.754, 13.097], [2.628, 7.058, 8.66], [5.298, 7.05, 7.9], [6.586, 6.3, 8.492], [9.719, 8.115, 15.634], [7.691, 7.498, 8.558], [8.898, 6.596, 10.708], [1.378, 5.684, 6.896], [1.449, 10.232, 12.56], [5.676, 10.291, 12.839], [9.062, 2.344, 9.942], [0.746, 10.459, 11.132], [4.754, 1.205, 6.383], [3.985, 2.627, 6.72], [5.929, 10.25, 11.201], [2.067, 1.2, 12.872], [5.816, 10.239, 8.354], [1.142, 0.468, 6.165], [3.618, 6.62, 13.552], [9.658, 3.0, 8.605], [4.548, 0.786, 13.473], [2.437, 2.69, 6.172], [2.1, 4.355, 12.924], [10.167, 6.987, 8.352], [7.686, 5.634, 11.185], [3.023, 3.107, 10.798], [7.076, 0.291, 13.519], [7.506, 3.908, 5.258], [1.193, 8.022, 10.524], [5.394, 0.412, 9.834], [3.308, 9.922, 7.475], [0.375, 3.403, 11.354], [5.055, 7.336, 6.313], [0.507, 9.387, 9.969], [9.054, 7.538, 9.394], [6.568, 5.644, 9.994], [9.032, 1.867, 12.612], [9.429, 9.04, 9.814], [1.838, 4.062, 11.358], [1.452, 8.335, 6.571], [1.031, 9.946, 8.572], [2.395, 6.983, 10.236], [3.734, 0.621, 9.901], [5.306, 8.948, 6.089], [1.916, 5.481, 10.601], [7.035, 6.071, 12.596], [5.923, 6.235, 5.448], [10.247, 4.506, 8.757], [1.723, 9.815, 7.15], [6.281, 4.722, 6.019], [6.855, 5.044, 7.508], [4.933, 3.802, 6.091], [8.547, 2.899, 7.427], [9.44, 5.187, 6.354], [0.447, 2.175, 8.02], [0.943, 2.064, 6.45], [4.836, 10.209, 7.048], [3.121, 1.261, 14.116], [9.334, 2.926, 11.435], [8.744, 5.295, 14.82], [0.518, 9.355, 19.455], [0.582, 6.475, 24.679], [0.577, 8.917, 24.741], [9.332, 2.529, 24.318], [2.328, 6.524, 22.72], [4.078, 6.474, 24.677], [2.329, 1.277, 22.736], [2.328, 7.77, 24.309], [4.091, 4.23, 19.369], [0.567, 8.014, 20.978], [9.328, 9.249, 22.927], [5.699, 3.04, 19.101], [5.831, 2.529, 24.318], [4.03, 0.202, 20.968], [5.73, 1.609, 20.635], [9.348, 4.983, 19.245], [2.211, 6.818, 20.622], [5.826, 6.528, 22.72], [7.99, 6.366, 17.317], [0.581, 5.112, 23.202], [2.329, 3.995, 22.921], [7.58, 8.917, 24.742], [0.58, 3.674, 24.737], [7.726, 0.129, 21.083], [9.329, 7.773, 24.311], [7.654, 2.685, 20.732], [3.982, 7.928, 20.441], [7.581, 7.916, 20.84], [5.937, 0.203, 19.28], [4.0, 2.731, 20.922], [9.332, 6.677, 20.603], [4.079, 10.364, 23.218], [1.749, 7.872, 18.725], [9.332, 6.525, 22.724], [0.614, 4.041, 18.828], [7.58, 10.365, 23.221], [5.831, 4.0, 22.923], [7.581, 1.232, 24.695], [2.33, 2.527, 24.319], [0.579, 10.364, 23.219], [9.333, 3.995, 22.919], [7.583, 5.111, 23.2], [0.583, 1.23, 24.695], [4.077, 8.915, 24.739], [9.352, 1.553, 20.758], [4.081, 1.229, 24.694], [7.259, 2.931, 14.215], [4.046, 5.434, 21.023], [8.186, 2.677, 17.956], [2.574, 2.891, 18.84], [5.83, 9.253, 22.931], [7.583, 3.674, 24.733], [5.83, 1.281, 22.736], [5.829, 7.771, 24.309], [0.479, 2.72, 20.402], [7.651, 9.475, 19.336], [1.844, 7.901, 15.871], [4.079, 5.111, 23.202], [2.328, 9.25, 22.928], [7.604, 5.383, 21.077], [9.33, 1.276, 22.738], [2.183, 5.441, 19.035], [7.578, 6.477, 24.673], [4.074, 0.286, 17.414], [2.362, 1.53, 20.608], [0.59, 5.467, 21.073], [2.36, 0.214, 15.175], [4.079, 3.672, 24.735], [7.48, 4.121, 19.338], [4.252, 9.583, 18.884], [5.81, 6.954, 20.639], [8.927, 1.27, 15.259], [0.431, 5.698, 17.163], [2.316, 1.393, 17.131], [3.91, 7.901, 17.4], [0.268, 2.551, 17.508], [2.597, 9.078, 12.728], [2.533, 6.578, 17.287], [6.07, 5.67, 15.381], [2.173, 0.127, 19.114], [9.09, 1.229, 17.191], [4.065, 5.349, 17.572], [6.041, 8.266, 18.855], [7.918, 10.303, 17.405], [9.524, 0.411, 19.126], [3.411, 4.757, 14.156], [3.191, 2.703, 14.871], [6.895, 4.804, 14.032], [0.36, 10.388, 16.957], [5.771, 6.717, 17.238], [0.332, 9.767, 13.657], [9.35, 8.216, 19.084], [9.415, 6.345, 16.215], [0.577, 0.194, 21.131], [5.979, 5.565, 19.157], [2.563, 5.399, 15.678], [0.772, 9.304, 15.454]]}, "structure_after_r2SCAN": {"cell_angstrom": [10.5, 10.5, 30.0], "elements": "O Si O Si O O Si Si O Si O Si O O O O Si O O O O Si Si O O O Si O O O O O Si O O O O Si O O O O Si O O Si Si Si O O O Si O O Si O O O O O O Si Si O O O O O Si Si Si Si O Hf O O Hf O O O Hf Hf O O O Hf O Hf O Hf O O Hf O O O O Hf O O O O O Hf Hf O O Hf Hf O O Hf Hf O Hf O O Hf O O O O O O O O Hf O Hf O Hf O O O O O O Hf O O O Hf Hf Hf O O Y O O O Ta O O Ta O O O O Ta O Ta O Y O O Ta O O O Ta", "tags": "00111000011111000101011110011001010101110110101111110011011000000000001111222222211212111121222212111111212122222222212111122221112212121111211111111111111111111111111111", "positions_angstrom": [[10.264, 2.8, 5.535], [2.263, 7.018, 7.08], [5.28, 4.378, 13.548], [8.218, 1.64, 13.926], [3.794, 7.541, 11.021], [3.798, 2.827, 8.324], [10.419, 5.594, 7.575], [8.931, 3.667, 6.044], [3.517, 6.931, 6.076], [3.913, 8.054, 12.585], [5.658, 2.123, 9.934], [4.006, 2.3, 9.816], [8.35, 4.22, 11.636], [5.284, 8.848, 13.029], [2.628, 7.058, 8.66], [5.298, 7.05, 7.9], [6.586, 6.3, 8.492], [9.988, 8.153, 15.7], [7.691, 7.498, 8.558], [8.94, 6.615, 10.686], [1.378, 5.684, 6.896], [1.559, 10.308, 12.554], [5.837, 10.384, 12.806], [9.111, 2.377, 9.972], [0.798, 10.494, 11.145], [4.754, 1.205, 6.383], [3.985, 2.627, 6.72], [6.102, 10.355, 11.171], [2.2, 1.273, 12.843], [5.816, 10.239, 8.354], [1.142, 0.468, 6.165], [3.752, 6.706, 13.471], [9.658, 3.0, 8.605], [4.699, 0.89, 13.387], [2.437, 2.69, 6.172], [2.21, 4.405, 12.965], [10.167, 6.987, 8.352], [7.731, 5.669, 11.177], [3.102, 3.177, 10.805], [7.219, 0.379, 13.541], [7.506, 3.908, 5.258], [1.228, 8.054, 10.539], [5.467, 0.467, 9.823], [3.308, 9.922, 7.475], [0.449, 3.493, 11.362], [5.055, 7.336, 6.313], [0.531, 9.413, 9.991], [9.065, 7.564, 9.381], [6.594, 5.651, 10.002], [9.159, 1.926, 12.614], [9.454, 9.058, 9.823], [1.923, 4.128, 11.402], [1.452, 8.335, 6.571], [1.031, 9.946, 8.572], [2.451, 7.042, 10.243], [3.809, 0.658, 9.956], [5.306, 8.948, 6.089], [2.001, 5.551, 10.657], [7.128, 6.162, 12.588], [5.923, 6.235, 5.448], [10.247, 4.506, 8.757], [1.723, 9.815, 7.15], [6.281, 4.722, 6.019], [6.855, 5.044, 7.508], [4.933, 3.802, 6.091], [8.547, 2.899, 7.427], [9.44, 5.187, 6.354], [0.447, 2.175, 8.02], [0.943, 2.064, 6.45], [4.836, 10.209, 7.048], [3.284, 1.342, 14.06], [9.418, 2.991, 11.444], [9.012, 5.374, 14.734], [0.898, 9.668, 19.392], [0.984, 6.89, 24.655], [0.979, 9.332, 24.717], [9.734, 2.944, 24.294], [2.73, 6.94, 22.697], [4.479, 6.889, 24.654], [2.731, 1.692, 22.713], [2.73, 8.186, 24.286], [4.482, 4.542, 19.354], [0.993, 8.385, 20.929], [9.73, 9.664, 22.904], [6.122, 3.396, 19.069], [6.233, 2.944, 24.294], [4.441, 0.56, 20.937], [6.178, 1.985, 20.596], [9.841, 5.219, 19.305], [2.59, 7.128, 20.583], [6.227, 6.944, 22.696], [8.303, 6.207, 17.391], [0.983, 5.527, 23.179], [2.731, 4.41, 22.897], [7.982, 9.332, 24.719], [0.981, 4.089, 24.713], [8.104, 0.532, 21.07], [9.731, 8.188, 24.287], [8.1, 3.073, 20.633], [4.35, 8.265, 20.356], [7.954, 8.294, 20.842], [6.34, 0.542, 19.269], [4.391, 3.072, 20.867], [9.746, 6.994, 20.587], [4.481, 10.779, 23.195], [2.06, 8.087, 18.642], [9.734, 6.94, 22.7], [1.029, 4.234, 18.668], [7.982, 10.78, 23.197], [6.232, 4.415, 22.9], [7.982, 1.647, 24.672], [2.732, 2.942, 24.295], [0.981, 10.779, 23.196], [9.735, 4.41, 22.895], [7.984, 5.526, 23.176], [0.984, 1.645, 24.671], [4.479, 9.33, 24.715], [9.756, 1.916, 20.726], [4.482, 1.644, 24.67], [7.435, 3.022, 14.253], [4.416, 5.79, 20.996], [8.586, 2.962, 17.876], [2.981, 3.155, 18.739], [6.232, 9.668, 22.907], [7.985, 4.089, 24.71], [6.232, 1.696, 22.713], [6.23, 8.187, 24.286], [0.904, 3.035, 20.328], [8.044, 9.802, 19.359], [2.148, 8.03, 15.819], [4.481, 5.526, 23.178], [2.73, 9.665, 22.904], [7.998, 5.77, 21.011], [9.732, 1.691, 22.714], [2.544, 5.695, 18.991], [7.979, 6.892, 24.65], [4.488, 0.508, 17.323], [2.763, 1.836, 20.558], [0.995, 5.861, 21.103], [2.591, 0.291, 15.149], [4.48, 4.087, 24.711], [7.907, 4.528, 19.214], [4.68, 9.92, 18.875], [6.2, 7.308, 20.613], [9.173, 1.396, 15.229], [0.691, 5.712, 17.041], [2.721, 1.586, 17.046], [4.276, 8.166, 17.342], [0.661, 2.665, 17.432], [2.713, 9.16, 12.691], [2.934, 6.852, 17.268], [6.408, 5.86, 15.397], [2.595, 0.379, 19.078], [9.433, 1.467, 17.156], [4.469, 5.64, 17.54], [6.441, 8.582, 18.812], [8.266, 10.546, 17.41], [9.881, 0.704, 19.121], [3.576, 4.87, 14.142], [3.364, 2.766, 14.849], [7.113, 4.912, 14.046], [0.658, 10.484, 16.99], [6.154, 6.995, 17.23], [0.486, 9.874, 13.704], [9.718, 8.489, 19.068], [9.672, 6.359, 16.179], [0.984, 0.554, 21.09], [6.318, 5.902, 19.161], [2.891, 5.521, 15.718], [1.008, 9.41, 15.478]]}, "run_times": ["melt and quench of 2 cells with the learned potential PET-MAD, 64 runs (170 atoms): 2,291 to 6,774 s each on 4 vCPUs (AMD EPYC, Intel Xeon).", "r²SCAN relaxation, 128 runs (170 atoms): 118 to 1,296 s each on 16 vCPUs (AMD EPYC, Intel Xeon).", "HSE06 single point, 4 runs (170 atoms): 442 to 1,157 s each on 16 vCPUs (AMD EPYC)."]}